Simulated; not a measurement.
{"material": "amorphous SiO₂/largely crystalline HfO₂ with an oxide layer of Ba", "family": "dipole layers between amorphous silica and largely crystalline hafnia", "design": {"dopant": "Ba", "codopant": null, "share": 50}, "added_cations_1e14_per_cm2": {"Ba": 7.26}, "method": "Learned potentials made this structure. NEP89 quenched the two films, and PET-MAD relaxed them, and then, with every mass set to 25 u, melted the middle of the stack at 5000 K, held it at 3200 K for 4.5 ps, cooled it to 1400 K in 9 ps and then to 100 K, and relaxed it. r²SCAN at 500 eV (PAW, Γ point, dipole correction) then relaxed it for up to 12 steps, towards 0.12 eV/Å. Atoms tagged 0 stayed where the potentials put them, and those tagged 2 moved as one body. The undoped stacks' and crystalline oxides' values were calculated beforehand in the DFT code, with the same PAW files. A threshold shift is the vacuum step of a blank, which is the same stack with a layer of HfO₂, less this stack's.", "check_against_measurements": "This method missed its check: for six elements, differences between mean shifts were 0.32 V off, where 0.25 was allowed and predicting no change gives 0.44. That supports a large change's direction, and not its size. The other quantities are unchecked. No measured shift was compared for Ba.", "limits": "There is no silicon channel, gate metal or fixed charge, and the layer was put at the interface by hand. The potentials have no explicit long-range electrostatics. PET-MAD's energies favour large dipoles more than r²SCAN's do, so it probably exaggerates differences between layers. The slab's free faces can set its gap. The melt's height is fixed by an assumed volume for each oxide, which the added thickness mostly repeats.", "note": "This is one small glass. Its step scatters from glass to glass by 0.6 to 1.2 V, depending on the layer, so only the mean of many is a prediction. A state's shares are as the DFT code divides it among the atoms, and another division would give other shares.", "zero_of_the_shifts": "The blank only adds HfO₂ to HfO₂, which should shift nothing, yet its vacuum step lies 0.26 ± 0.05 V from that of the stack with no layer, for an unknown cause. So the zero of these shifts is unsure by about that much, and those from the blank were mostly more negative than the measured ones.", "threshold_shift_of_all_cells_V": {"mean": -1.329, "standard_error": 0.079, "cells": 126, "mean_from_the_stack_with_no_layer": -1.066}, "r2SCAN": {"vacuum_step_hafnia_less_silica_eV": 0.031, "slab_gap_eV": 3.307, "highest_filled_state_shares": {"O": 0.9, "Si": 0.01, "Hf": 0.0, "Ba": 0.09}, "lowest_empty_state_shares": {"O": 0.64, "Si": 0.2, "Hf": 0.0, "Ba": 0.16}, "threshold_shift_V": -1.649, "largest_force_left_eV_per_angstrom": 0.053, "dopants": {"Ba": {"effective_coordination_number": 4.6, "oxygen_bond_angstrom": 2.635, "share_of_its_oxygens_on_Si": 0.63, "share_of_its_oxygens_on_Hf": 0.41}}, "Si_O_Si_bridges": 41, "oxygens_on_one_Si": 14, "O_O_bonds": 0}, "structure_from_the_learned_potentials": {"cell_angstrom": [10.5, 10.5, 30.0], "elements": "O O O O O O Si Si O Si Si O Si Si O O O Si O O O O O Si O Si O O O O O O Si O O Si Si Si O Si O O O O Si O O O Si O O Si Si Si O Si O O O Si O Si O O O Si O O O Si O O O Hf O Hf O O Hf O O O O O Hf Hf O O O O O O Hf O Hf O O O O Hf O O O O O O Hf Hf Hf Hf O O Hf O O O Hf Hf O O O Hf O O O Hf Hf Hf O Hf O O O Hf Hf O O Hf O O O O O Hf O O O O Ba Ba O Ba O Ba Ba Ba O Ba Ba O", "tags": "0100101101011100000011111000011001011101100101010000111000100011111111112112211222121222121121121111222111121211222221222121222221211211121121111111111111111111", "positions_angstrom": [[6.141, 8.973, 7.506], [0.927, 5.385, 10.774], [9.391, 1.949, 9.265], [10.166, 5.298, 6.459], [0.95, 7.826, 10.12], [6.963, 2.756, 8.618], [8.345, 3.184, 9.355], [0.993, 7.576, 13.718], [1.742, 6.793, 5.687], [3.577, 7.76, 11.918], [8.683, 5.002, 7.066], [9.111, 0.402, 11.414], [8.585, 3.738, 12.303], [4.974, 4.865, 17.276], [5.403, 3.307, 6.66], [3.148, 7.397, 7.864], [1.824, 9.548, 8.189], [3.17, 6.574, 6.46], [3.683, 3.306, 8.638], [4.172, 9.455, 9.255], [4.94, 7.773, 12.821], [8.176, 2.911, 13.566], [9.021, 6.716, 10.497], [3.601, 2.905, 10.199], [3.93, 6.685, 10.703], [0.199, 6.823, 6.21], [8.494, 9.266, 6.782], [4.538, 7.1, 5.731], [6.724, 8.22, 5.21], [5.742, 9.866, 11.414], [10.237, 3.533, 12.085], [7.877, 6.436, 6.844], [0.592, 8.653, 8.776], [2.08, 3.016, 10.779], [10.077, 9.801, 9.259], [9.029, 0.402, 9.833], [0.084, 6.754, 10.97], [6.173, 8.886, 12.697], [7.638, 0.006, 9.02], [7.798, 6.532, 11.555], [6.396, 9.68, 14.035], [3.407, 5.007, 6.711], [8.854, 4.558, 8.639], [2.066, 4.275, 13.06], [5.357, 8.448, 6.149], [8.211, 5.347, 12.608], [4.016, 9.436, 6.491], [0.896, 9.14, 13.967], [8.147, 7.855, 6.0], [7.968, 3.675, 6.38], [6.979, 1.038, 6.672], [7.304, 10.127, 7.493], [4.36, 10.213, 10.651], [5.051, 5.578, 10.162], [8.018, 1.48, 16.274], [4.506, 4.257, 7.627], [0.11, 7.644, 7.612], [5.345, 5.358, 8.54], [7.455, 7.934, 12.298], [3.329, 9.028, 7.939], [9.567, 7.525, 5.232], [6.842, 2.643, 7.008], [7.897, 3.462, 10.873], [0.831, 6.608, 14.984], [3.238, 9.336, 11.54], [9.041, 1.649, 17.48], [4.544, 4.122, 10.857], [6.521, 4.405, 17.456], [6.44, 6.03, 10.814], [1.233, 4.107, 11.72], [10.454, 7.133, 12.524], [4.023, 1.332, 10.574], [10.325, 3.506, 24.788], [3.328, 9.278, 19.338], [8.687, 4.956, 19.141], [10.323, 10.196, 23.262], [5.074, 9.078, 22.975], [6.677, 5.141, 20.944], [5.016, 6.614, 20.603], [5.073, 6.356, 22.776], [5.074, 3.827, 22.966], [6.822, 3.507, 24.785], [4.634, 5.505, 18.809], [8.573, 9.082, 22.97], [5.088, 1.401, 20.725], [6.823, 4.945, 23.256], [10.326, 6.312, 24.728], [10.321, 1.063, 24.739], [4.91, 5.926, 16.053], [1.573, 9.077, 22.971], [10.392, 5.204, 21.062], [3.353, 5.191, 21.058], [1.573, 7.604, 24.36], [3.365, 10.492, 21.107], [3.298, 3.883, 19.418], [8.574, 3.832, 22.974], [6.927, 9.01, 17.421], [10.365, 7.79, 20.943], [6.932, 2.448, 20.988], [6.647, 9.206, 19.371], [5.081, 1.106, 22.778], [8.574, 6.359, 22.773], [3.32, 8.752, 24.79], [6.694, 10.455, 21.175], [6.944, 7.611, 20.63], [1.584, 7.992, 19.018], [6.954, 3.783, 19.432], [1.574, 2.358, 24.364], [8.738, 6.569, 20.521], [5.073, 7.606, 24.362], [1.576, 5.245, 19.048], [5.117, 2.901, 19.275], [10.326, 4.943, 23.256], [3.324, 6.31, 24.732], [1.578, 6.354, 22.774], [10.322, 8.754, 24.787], [3.323, 10.191, 23.262], [10.353, 9.243, 19.385], [6.823, 6.313, 24.731], [6.824, 8.755, 24.788], [8.575, 1.111, 22.779], [1.584, 1.353, 20.686], [1.575, 3.824, 22.97], [8.492, 10.036, 19.564], [3.325, 3.504, 24.787], [3.324, 4.942, 23.257], [8.573, 7.609, 24.358], [5.075, 2.359, 24.361], [3.326, 1.062, 24.731], [8.532, 1.159, 20.72], [1.57, 1.104, 22.781], [9.12, 7.61, 18.78], [3.72, 3.825, 17.18], [6.824, 10.197, 23.263], [10.498, 3.92, 19.278], [10.384, 10.483, 21.136], [3.286, 7.733, 20.907], [8.574, 2.358, 24.365], [1.602, 10.492, 19.237], [10.23, 2.463, 20.634], [6.828, 1.064, 24.739], [1.706, 2.677, 19.024], [5.109, 0.121, 19.127], [1.578, 6.645, 20.64], [3.3, 2.499, 20.955], [8.175, 2.12, 18.846], [3.323, 9.49, 17.306], [0.652, 1.619, 14.541], [4.331, 5.041, 13.734], [2.546, 7.089, 16.836], [9.998, 0.343, 17.706], [1.793, 1.08, 16.76], [4.963, 8.016, 19.131], [10.392, 3.868, 14.921], [7.787, 6.864, 16.765], [5.608, 0.271, 16.407], [2.486, 7.184, 12.945], [1.155, 0.635, 12.351], [8.801, 0.348, 14.126], [10.042, 3.008, 17.412]]}, "structure_after_r2SCAN": {"cell_angstrom": [10.5, 10.5, 30.0], "elements": "O O O O O O Si Si O Si Si O Si Si O O O Si O O O O O Si O Si O O O O O O Si O O Si Si Si O Si O O O O Si O O O Si O O Si Si Si O Si O O O Si O Si O O O Si O O O Si O O O Hf O Hf O O Hf O O O O O Hf Hf O O O O O O Hf O Hf O O O O Hf O O O O O O Hf Hf Hf Hf O O Hf O O O Hf Hf O O O Hf O O O Hf Hf Hf O Hf O O O Hf Hf O O Hf O O O O O Hf O O O O Ba Ba O Ba O Ba Ba Ba O Ba Ba O", "tags": "0100101101011100000011111000011001011101100101010000111000100011111111112112211222121222121121121111222111121211222221222121222221211211121121111111111111111111", "positions_angstrom": [[6.141, 8.973, 7.506], [1.155, 5.356, 10.622], [9.391, 1.949, 9.265], [10.166, 5.298, 6.459], [1.043, 7.847, 10.097], [6.963, 2.756, 8.618], [8.35, 3.184, 9.378], [1.151, 7.51, 13.699], [1.742, 6.793, 5.687], [3.768, 7.768, 11.965], [8.683, 5.002, 7.066], [9.098, 0.401, 11.417], [8.746, 3.772, 12.315], [4.882, 4.428, 17.268], [5.403, 3.307, 6.66], [3.148, 7.397, 7.864], [1.824, 9.548, 8.189], [3.17, 6.574, 6.46], [3.683, 3.306, 8.638], [4.172, 9.455, 9.255], [5.172, 7.768, 12.791], [8.454, 2.985, 13.634], [9.204, 6.624, 10.441], [3.714, 2.88, 10.195], [4.073, 6.687, 10.735], [0.199, 6.823, 6.21], [8.494, 9.266, 6.782], [4.538, 7.1, 5.731], [6.724, 8.22, 5.21], [5.902, 9.837, 11.304], [10.374, 3.617, 11.998], [7.877, 6.436, 6.844], [0.592, 8.653, 8.776], [2.205, 2.937, 10.792], [10.077, 9.801, 9.259], [9.026, 0.404, 9.843], [0.268, 6.681, 10.911], [6.39, 8.893, 12.59], [7.638, 0.006, 9.02], [7.95, 6.51, 11.472], [6.606, 9.702, 13.913], [3.407, 5.007, 6.711], [8.854, 4.558, 8.639], [2.237, 4.35, 12.966], [5.357, 8.448, 6.149], [8.309, 5.367, 12.578], [4.016, 9.436, 6.491], [0.952, 9.065, 13.916], [8.147, 7.855, 6.0], [7.968, 3.675, 6.38], [6.979, 1.038, 6.672], [7.304, 10.127, 7.493], [4.486, 10.201, 10.636], [5.156, 5.573, 10.165], [7.596, 1.501, 16.276], [4.506, 4.257, 7.627], [0.11, 7.644, 7.612], [5.345, 5.358, 8.54], [7.653, 7.952, 12.138], [3.329, 9.028, 7.939], [9.567, 7.525, 5.232], [6.842, 2.643, 7.008], [7.974, 3.439, 10.919], [0.986, 6.522, 14.944], [3.417, 9.342, 11.593], [8.86, 1.635, 17.246], [4.662, 4.103, 10.831], [6.421, 3.982, 17.471], [6.59, 6.004, 10.728], [1.392, 4.113, 11.648], [10.685, 6.977, 12.477], [4.193, 1.326, 10.543], [10.236, 2.988, 24.747], [3.256, 8.81, 19.312], [8.547, 4.594, 19.13], [10.234, 9.678, 23.221], [4.984, 8.56, 22.934], [6.609, 4.668, 20.941], [4.909, 6.164, 20.586], [4.984, 5.838, 22.735], [4.985, 3.308, 22.925], [6.732, 2.989, 24.744], [4.514, 5.059, 18.791], [8.484, 8.563, 22.929], [5.02, 0.894, 20.659], [6.734, 4.427, 23.215], [10.236, 5.794, 24.687], [10.232, 0.545, 24.698], [4.875, 5.504, 16.052], [1.483, 8.558, 22.93], [10.286, 4.685, 21.021], [3.236, 4.688, 21.013], [1.483, 7.086, 24.318], [3.27, 9.999, 21.03], [3.17, 3.389, 19.358], [8.485, 3.313, 22.932], [6.81, 8.433, 17.32], [10.261, 7.247, 20.982], [6.851, 1.945, 20.903], [6.704, 8.675, 19.286], [4.992, 0.587, 22.737], [8.484, 5.841, 22.732], [3.231, 8.234, 24.749], [6.707, 9.937, 21.098], [6.808, 7.144, 20.674], [1.45, 7.493, 19.027], [6.854, 3.339, 19.415], [1.484, 1.839, 24.323], [8.56, 6.051, 20.584], [4.983, 7.087, 24.321], [1.448, 4.753, 19.003], [5.024, 2.436, 19.244], [10.236, 4.425, 23.215], [3.235, 5.792, 24.69], [1.488, 5.836, 22.732], [10.232, 8.236, 24.746], [3.234, 9.672, 23.22], [10.253, 8.657, 19.534], [6.733, 5.795, 24.69], [6.734, 8.236, 24.747], [8.485, 0.593, 22.738], [1.473, 0.865, 20.627], [1.486, 3.306, 22.928], [8.515, 9.782, 19.263], [3.235, 2.986, 24.746], [3.235, 4.424, 23.216], [8.483, 7.091, 24.317], [4.986, 1.841, 24.32], [3.237, 0.544, 24.69], [8.473, 0.712, 20.652], [1.48, 0.586, 22.74], [8.79, 7.267, 18.923], [3.611, 3.413, 17.153], [6.734, 9.679, 23.222], [10.339, 3.44, 19.248], [10.252, 9.96, 21.133], [3.178, 7.242, 20.862], [8.484, 1.84, 24.324], [1.388, 10.001, 19.166], [10.175, 1.975, 20.66], [6.738, 0.546, 24.698], [1.544, 2.199, 18.948], [5.112, -0.37, 19.078], [1.494, 6.098, 20.615], [3.193, 1.982, 20.856], [8.326, 1.918, 18.832], [3.227, 9.04, 17.305], [0.942, 1.576, 14.324], [4.533, 4.973, 13.645], [2.566, 6.64, 16.887], [9.816, 0.37, 16.991], [1.707, 0.618, 16.63], [4.902, 7.577, 19.13], [10.798, 3.817, 14.87], [7.779, 6.237, 16.812], [5.565, -0.186, 16.379], [2.695, 7.207, 13.005], [1.177, 0.5, 12.216], [8.909, 0.411, 14.277], [9.848, 3.005, 17.212]]}, "run_times": ["melt and quench of 2 cells with the learned potential PET-MAD, 64 runs (160 atoms): 2,282 to 7,462 s each on 4 vCPUs (AMD EPYC, Intel Xeon).", "r²SCAN relaxation, 126 runs (160 atoms): 100 to 864 s each on 16 vCPUs (AMD EPYC, Intel Xeon).", "HSE06 single point, 4 runs (160 atoms): 441 to 710 s each on 16 vCPUs (AMD EPYC, Intel Xeon)."]}